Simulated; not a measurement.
{"material": "amorphous Ga₀.₇Ta₀.₃O₁.₅₄N₀.₁₇ on SiGe", "family": "amorphous insulators on silicon, germanium and other cubic channels", "design": {"channel": "SiGe", "host": "Ga", "guest": "Ta", "share": 0.3, "nitrogen": 0.1}, "what": "one periodic stack of amorphous Ga₀.₇Ta₀.₃O₁.₅₄N₀.₁₇ and SiGe(001), with two interfaces", "formula": "Ga35Ta15Ge44N10O91Si44", "method": "A stack is periodic, with two abrupt interfaces on SiGe(001), and has no native oxide, interlayer, hydrogen or fixed charge. The insulator has just enough extra anions to take the electrons of the faces' cut bonds. The channel is an unstrained, ordered cell of eight atoms, and not a random alloy. The insulator was melted and quenched between the faces by the learned potential PET-MAD, with every mass set to 25 u, under restraints that keep the channel whole, its back bonds free of anions, the anions apart and the film unpolarised. Then r²SCAN relaxed it for up to about eight steps at one k-point, with the channel's inner planes held, and lined up the two sides by the potentials at their atoms. The insulator's edges are medians over 6 cells of the glass alone, which PET-MAD quenched and r²SCAN relaxed. They are from PBE0 with 1/ε∞ of exact exchange, in one snapshot of PET-MAD's zero-point and 300 K vibrations. The channel's edges are HSE06's at r²SCAN's lattice, with the valence edge raised as spin–orbit coupling raises r²SCAN's. The code is our DFT code, but for the channel's lattice and spin–orbit shift and the glass's ε∞, which are VASP's.", "check_against_measurements": {"summary": "This method failed its check, against internal photoemission from one group on 12 channels and photoemission from seven groups on silicon. Between channels, a change in the insulator's conduction edge over the channel's valence edge was 0.68 eV off (root mean square), where 0.5 was allowed and predicting no change gives 0.70. A change of insulator was 0.69 eV off for electrons, against 0.64, and 0.87 for holes, against 0.92. Without silica, both were about twice as far off as predicting no change. Against internal photoemission, the conduction edges of insulators other than silica lay 0.5 eV too low on silicon, on average, and 0.5 eV too high on germanium. Barriers for holes were 0.7 eV too high on average, and Al₂O₃'s and HfO₂'s on silicon 0.9 to 2.3 eV too high. Nine of the alloy channels weren't compared, SiGe among them. The channel's gap, which the barrier for electrons subtracts, is unchecked, as are the density, the permittivity and the bonds.", "properties": {}}, "caveats": ["The potential feels no long-range field, and it sets where the ions near the interface end up, and so the interface's dipole. Melting eight pairs again in r²SCAN moved their mean barriers by up to 0.7 eV, and the standard errors leave that out.", "A stack has a gap if r²SCAN gives it over 0.3 eV at its one k-point. The others are averaged in, and the mean is unsound if they are the majority.", "By our own rule, a cell is partly crystallised if its cations' strongest Bragg peak is over half a perfect crystal's. Glassy ones have 0.15 to 0.4 of it, and some lie between.", "The hybrid's gaps of these glasses can miss those of real films by about 2 eV either way. Silica's is 9.9 eV against a measured 8.9 (Afanas'ev and Stesmans, 2000)."], "this_stack": {"electron_barrier_ev": -0.221, "hole_barrier_ev": 4.316, "r2scan_gap_at_one_k_point_ev": 0.042}, "mean_of_all_stacks": {"electron_barrier_ev": 0.481, "hole_barrier_ev": 3.615, "percent_with_a_gap": 60.0}, "partly_crystallised": false, "strongest_bragg_peak_of_the_cations": 0.234, "mean_atom_of_the_channel_faces": {"bonds_to_insulator_anions": 2.062, "bonds_to_insulator_cations": 0.062, "bonds_along_the_face": 0.0, "share_with_under_four_bonds": 0.0}, "largest_force_left_ev_angstrom": 0.043, "quench_ps": 14.4, "structure_from_learned_potential": {"lattice_angstrom": [[11.106, 0.0, 0.0], [0.0, 11.106, 0.0], [0.0, 0.0, 34.005]], "sites_fractional": [["Si", 0.9802, 0.9811, 0.415], ["Ge", 0.2699, 0.2765, 0.4082], ["Si", 0.9812, 0.4735, 0.4037], ["Ge", 0.2738, 0.7716, 0.4041], ["Si", 0.4869, 0.9742, 0.4149], ["Ge", 0.7748, 0.2702, 0.4102], ["Si", 0.474, 0.4904, 0.406], ["Ge", 0.7707, 0.7652, 0.4126], ["Si", 0.1208, 0.3691, 0.3647], ["Ge", 0.3881, 0.123, 0.3721], ["Si", 0.1181, 0.8834, 0.3698], ["Ge", 0.3793, 0.6256, 0.363], ["Si", 0.6198, 0.3751, 0.3702], ["Ge", 0.8845, 0.1233, 0.37], ["Si", 0.6233, 0.8748, 0.3709], ["Ge", 0.8808, 0.6271, 0.368], ["Si", 0.0015, 0.2437, 0.3259], ["Ge", 0.249, 0.0062, 0.3292], ["Si", 0.006, 0.7519, 0.3276], ["Ge", 0.2433, 0.5009, 0.3257], ["Si", 0.5049, 0.248, 0.3282], ["Ge", 0.7473, 0.0026, 0.3291], ["Si", 0.5083, 0.7527, 0.3266], ["Ge", 0.7448, 0.5019, 0.3284], ["Si", 0.1223, 0.125, 0.2858], ["Ge", 0.3778, 0.375, 0.2858], ["Si", 0.1223, 0.625, 0.2858], ["Ge", 0.3778, 0.875, 0.2858], ["Si", 0.6223, 0.125, 0.2858], ["Ge", 0.8778, 0.375, 0.2858], ["Si", 0.6223, 0.625, 0.2858], ["Ge", 0.8778, 0.875, 0.2858], ["Si", 0.0027, 0.0, 0.245], ["Ge", 0.2472, 0.25, 0.245], ["Si", 0.0027, 0.5, 0.245], ["Ge", 0.2472, 0.75, 0.245], ["Si", 0.5027, 0.0, 0.245], ["Ge", 0.7472, 0.25, 0.245], ["Si", 0.5027, 0.5, 0.245], ["Ge", 0.7472, 0.75, 0.245], ["Si", 0.1223, 0.375, 0.2041], ["Ge", 0.3778, 0.125, 0.2041], ["Si", 0.1223, 0.875, 0.2041], ["Ge", 0.3778, 0.625, 0.2041], ["Si", 0.6223, 0.375, 0.2041], ["Ge", 0.8778, 0.125, 0.2041], ["Si", 0.6223, 0.875, 0.2041], ["Ge", 0.8778, 0.625, 0.2041], ["Si", 0.0027, 0.25, 0.1633], ["Ge", 0.2472, 0.0, 0.1633], ["Si", 0.0027, 0.75, 0.1633], ["Ge", 0.2472, 0.5, 0.1633], ["Si", 0.5027, 0.25, 0.1633], ["Ge", 0.7472, 0.0, 0.1633], ["Si", 0.5027, 0.75, 0.1633], ["Ge", 0.7472, 0.5, 0.1633], ["Si", 0.1223, 0.125, 0.1225], ["Ge", 0.3778, 0.375, 0.1225], ["Si", 0.1223, 0.625, 0.1225], ["Ge", 0.3778, 0.875, 0.1225], ["Si", 0.6223, 0.125, 0.1225], ["Ge", 0.8778, 0.375, 0.1225], ["Si", 0.6223, 0.625, 0.1225], ["Ge", 0.8778, 0.875, 0.1225], ["Si", 0.0072, 0.9986, 0.0807], ["Ge", 0.2532, 0.2472, 0.0805], ["Si", 0.0092, 0.4945, 0.0804], ["Ge", 0.2503, 0.7511, 0.0798], ["Si", 0.5021, 0.9987, 0.0822], ["Ge", 0.7424, 0.2534, 0.0792], ["Si", 0.5016, 0.4968, 0.08], ["Ge", 0.7557, 0.7393, 0.0823], ["Si", 0.138, 0.3807, 0.0379], ["Ge", 0.3943, 0.1328, 0.04], ["Si", 0.1255, 0.8725, 0.0374], ["Ge", 0.3941, 0.6354, 0.0393], ["Si", 0.6059, 0.366, 0.0353], ["Ge", 0.8858, 0.1351, 0.0415], ["Si", 0.6244, 0.8663, 0.0458], ["Ge", 0.8856, 0.6145, 0.0392], ["Si", 0.0343, 0.2324, 0.0012], ["Ge", 0.2436, 0.0236, 0.9993], ["Si", 0.9854, 0.7576, 0.9977], ["Ge", 0.2482, 0.5397, 0.996], ["Si", 0.5077, 0.2674, 0.9789], ["Ge", 0.771, 0.9757, 0.0095], ["Si", 0.5411, 0.7373, 0.9981], ["Ge", 0.727, 0.5121, 0.9991], ["O", 0.1125, 0.2685, 0.7939], ["O", 0.3697, 0.3989, 0.4207], ["O", 0.1243, 0.1274, 0.9874], ["O", 0.5815, 0.7941, 0.8225], ["O", 0.368, 0.3648, 0.7982], ["O", 0.455, 0.6688, 0.7482], ["O", 0.8332, 0.7494, 0.6457], ["O", 0.0036, 0.7047, 0.7566], ["O", 0.5598, 0.1324, 0.9717], ["O", 0.3822, 0.8756, 0.4243], ["Ga", 0.9315, 0.9857, 0.79], ["Ga", 0.4745, 0.4039, 0.838], ["O", 0.8592, 0.9648, 0.6096], ["O", 0.2831, 0.2925, 0.7161], ["Ta", 0.9842, 0.1049, 0.7064], ["O", 0.1557, 0.6654, 0.6074], ["O", 0.5505, 0.0209, 0.4542], ["O", 0.1003, 0.2361, 0.6055], ["Ga", 0.0997, 0.1661, 0.4813], ["Ga", 0.951, 0.5596, 0.5651], ["Ga", 0.8326, 0.9177, 0.6633], ["N", 0.645, 0.6442, 0.9756], ["O", 0.1552, 0.0905, 0.7233], ["O", 0.8048, 0.32, 0.6543], ["O", 0.5223, 0.2657, 0.4908], ["O", 0.364, 0.2949, 0.9757], ["O", 0.7405, 0.779, 0.8985], ["O", 0.5508, 0.6542, 0.5961], ["Ga", 0.2228, 0.0004, 0.7656], ["O", 0.9657, 0.2649, 0.8688], ["O", 0.1468, 0.155, 0.5359], ["Ga", 0.2809, 0.144, 0.6886], ["Ga", 0.7531, 0.2667, 0.5531], ["O", 0.6277, 0.5955, 0.6644], ["O", 0.865, 0.5074, 0.6145], ["Ga", 0.7231, 0.4464, 0.8248], ["O", 0.6582, 0.0457, 0.7837], ["O", 0.5375, 0.3371, 0.9348], ["O", 0.8823, 0.878, 0.4259], ["Ta", 0.9567, 0.3439, 0.6308], ["O", 0.664, 0.9003, 0.6702], ["O", 0.0427, 0.4302, 0.5784], ["O", 0.3895, 0.4841, 0.5864], ["O", 0.6888, 0.859, 0.5735], ["O", 0.7531, 0.1916, 0.4547], ["O", 0.9719, 0.5409, 0.5087], ["Ga", 0.7125, 0.0269, 0.5863], ["Ga", 0.3555, 0.377, 0.9284], ["O", 0.8945, 0.089, 0.8299], ["O", 0.2499, 0.8614, 0.7369], ["Ga", 0.704, 0.1942, 0.6704], ["N", 0.5444, 0.6344, 0.8964], ["N", 0.3415, 0.733, 0.5566], ["O", 0.0401, 0.0401, 0.4535], ["O", 0.0122, 0.2408, 0.6762], ["Ta", 0.6943, 0.6162, 0.9185], ["O", 0.3808, 0.4527, 0.879], ["O", 0.5268, 0.581, 0.438], ["O", 0.2085, 0.307, 0.9096], ["O", 0.2167, 0.2387, 0.4546], ["Ga", 0.3726, 0.5693, 0.5403], ["Ga", 0.0396, 0.2814, 0.5526], ["O", 0.7429, 0.1861, 0.9064], ["N", 0.9118, 0.1342, 0.7568], ["O", 0.3677, 0.1876, 0.5884], ["Ga", 0.4835, 0.6459, 0.7989], ["O", 0.7308, 0.709, 0.4594], ["N", 0.4351, 0.0688, 0.6905], ["O", 0.3141, 0.532, 0.9454], ["O", 0.8057, 0.3152, 0.7981], ["O", 0.83, 0.0809, 0.6801], ["O", 0.126, 0.6369, 0.9815], ["O", 0.8097, 0.5669, 0.7953], ["N", 0.6328, 0.2012, 0.7232], ["Ta", 0.5028, 0.0896, 0.7402], ["O", 0.0818, 0.9281, 0.7809], ["Ta", 0.8437, 0.6642, 0.7541], ["Ga", 0.837, 0.8043, 0.5929], ["Ga", 0.5184, 0.2396, 0.6045], ["O", 0.7473, 0.967, 0.9559], ["O", 0.1372, 0.7044, 0.6899], ["Ga", 0.3933, 0.7974, 0.724], ["O", 0.826, 0.8544, 0.7857], ["O", 0.0686, 0.4639, 0.6577], ["O", 0.193, 0.6805, 0.894], ["Ga", 0.7971, 0.5868, 0.6563], ["Ta", 0.2174, 0.1176, 0.5913], ["N", 0.6201, 0.1161, 0.6263], ["Ga", 0.0749, 0.65, 0.9289], ["O", 0.3574, 0.6392, 0.8322], ["Ta", 0.6545, 0.8765, 0.7805], ["O", 0.2239, 0.7026, 0.4486], ["N", 0.3512, 0.1127, 0.7747], ["O", 0.5474, 0.9701, 0.9014], ["O", 0.7064, 0.1121, 0.5378], ["Ta", 0.3513, 0.6349, 0.887], ["O", 0.2212, 0.0759, 0.6446], ["O", 0.7567, 0.3919, 0.516], ["O", 0.7526, 0.488, 0.8778], ["O", 0.5175, 0.3649, 0.6423], ["O", 0.9864, 0.28, 0.5011], ["Ta", 0.1309, 0.609, 0.4829], ["Ga", 0.6439, 0.0708, 0.931], ["Ga", 0.8793, 0.1166, 0.8834], ["O", 0.8887, 0.2555, 0.5825], ["O", 0.0668, 0.5278, 0.4386], ["Ga", 0.5846, 0.6671, 0.4792], ["Ga", 0.8909, 0.4072, 0.4832], ["Ga", 0.6228, 0.1411, 0.4821], ["O", 0.3976, 0.8081, 0.8882], ["O", 0.9774, 0.9204, 0.6993], ["Ga", 0.7496, 0.1951, 0.7628], ["N", 0.8754, 0.3922, 0.4286], ["O", 0.6108, 0.3228, 0.8516], ["Ga", 0.4055, 0.9165, 0.9305], ["Ga", 0.8627, 0.8692, 0.9287], ["O", 0.0299, 0.5012, 0.9082], ["O", 0.5223, 0.5443, 0.5159], ["O", 0.4716, 0.8169, 0.9664], ["O", 0.8411, 0.5735, 0.7086], ["O", 0.9814, 0.2887, 0.9589], ["Ta", 0.1772, 0.5893, 0.6552], ["Ta", 0.0491, 0.3406, 0.9114], ["O", 0.8889, 0.8707, 0.0054], ["O", 0.2793, 0.9928, 0.9491], ["O", 0.6918, 0.7564, 0.737], ["N", 0.9504, 0.7409, 0.9479], ["O", 0.4701, 0.926, 0.5995], ["Ga", 0.5804, 0.3907, 0.5167], ["O", 0.1924, 0.9458, 0.5769], ["O", 0.2447, 0.5203, 0.5094], ["O", 0.3452, 0.5587, 0.6626], ["Ga", 0.5191, 0.9776, 0.6497], ["O", 0.4552, 0.8031, 0.6748], ["Ga", 0.5726, 0.8085, 0.8814], ["Ga", 0.6782, 0.3472, 0.9039], ["Ga", 0.0857, 0.8174, 0.7284], ["O", 0.511, 0.9121, 0.7481], ["Ta", 0.183, 0.7822, 0.5654], ["Ta", 0.2666, 0.2679, 0.7706], ["Ta", 0.4815, 0.5228, 0.6306], ["Ga", 0.6098, 0.7491, 0.6859], ["O", 0.7511, 0.46, 0.9475], ["O", 0.6057, 0.3318, 0.5691], ["O", 0.9428, 0.9866, 0.9037], ["O", 0.54, 0.7881, 0.5131], ["O", 0.9538, 0.7228, 0.569], ["O", 0.5714, 0.5116, 0.8089], ["Ga", 0.9546, 0.2379, 0.8091], ["O", 0.1158, 0.7497, 0.5161], ["Ta", 0.5165, 0.7944, 0.5678]]}, "structure_after_r2scan": {"lattice_angstrom": [[11.106, 0.0, 0.0], [0.0, 11.106, 0.0], [0.0, 0.0, 34.005]], "sites_fractional": [["Si", 0.9767, 0.9839, 0.4138], ["Ge", 0.2642, 0.28, 0.4087], ["Si", 0.9777, 0.4761, 0.402], ["Ge", 0.2707, 0.7743, 0.4044], ["Si", 0.4826, 0.9757, 0.4132], ["Ge", 0.7697, 0.2728, 0.4086], ["Si", 0.4736, 0.4865, 0.4059], ["Ge", 0.7661, 0.772, 0.4121], ["Si", 0.1189, 0.3707, 0.3643], ["Ge", 0.3815, 0.1259, 0.3726], ["Si", 0.1165, 0.8838, 0.3701], ["Ge", 0.3778, 0.6271, 0.3645], ["Si", 0.6166, 0.374, 0.3692], ["Ge", 0.8806, 0.1255, 0.3695], ["Si", 0.6206, 0.8767, 0.3702], ["Ge", 0.8769, 0.6317, 0.3682], ["Si", 0.0011, 0.2439, 0.3256], ["Ge", 0.248, 0.0053, 0.329], ["Si", 0.0048, 0.7525, 0.3274], ["Ge", 0.2442, 0.5012, 0.3257], ["Si", 0.5021, 0.2466, 0.3278], ["Ge", 0.7465, 0.0018, 0.3283], ["Si", 0.5066, 0.7521, 0.3265], ["Ge", 0.7446, 0.5014, 0.3282], ["Si", 0.1223, 0.125, 0.2858], ["Ge", 0.3778, 0.375, 0.2858], ["Si", 0.1223, 0.625, 0.2858], ["Ge", 0.3778, 0.875, 0.2858], ["Si", 0.6223, 0.125, 0.2858], ["Ge", 0.8778, 0.375, 0.2858], ["Si", 0.6223, 0.625, 0.2858], ["Ge", 0.8778, 0.875, 0.2858], ["Si", 0.0027, 0.0, 0.245], ["Ge", 0.2472, 0.25, 0.245], ["Si", 0.0027, 0.5, 0.245], ["Ge", 0.2472, 0.75, 0.245], ["Si", 0.5027, 0.0, 0.245], ["Ge", 0.7472, 0.25, 0.245], ["Si", 0.5027, 0.5, 0.245], ["Ge", 0.7472, 0.75, 0.245], ["Si", 0.1223, 0.375, 0.2041], ["Ge", 0.3778, 0.125, 0.2041], ["Si", 0.1223, 0.875, 0.2041], ["Ge", 0.3778, 0.625, 0.2041], ["Si", 0.6223, 0.375, 0.2041], ["Ge", 0.8778, 0.125, 0.2041], ["Si", 0.6223, 0.875, 0.2041], ["Ge", 0.8778, 0.625, 0.2041], ["Si", 0.0027, 0.25, 0.1633], ["Ge", 0.2472, 0.0, 0.1633], ["Si", 0.0027, 0.75, 0.1633], ["Ge", 0.2472, 0.5, 0.1633], ["Si", 0.5027, 0.25, 0.1633], ["Ge", 0.7472, 0.0, 0.1633], ["Si", 0.5027, 0.75, 0.1633], ["Ge", 0.7472, 0.5, 0.1633], ["Si", 0.1223, 0.125, 0.1225], ["Ge", 0.3778, 0.375, 0.1225], ["Si", 0.1223, 0.625, 0.1225], ["Ge", 0.3778, 0.875, 0.1225], ["Si", 0.6223, 0.125, 0.1225], ["Ge", 0.8778, 0.375, 0.1225], ["Si", 0.6223, 0.625, 0.1225], ["Ge", 0.8778, 0.875, 0.1225], ["Si", 0.0063, 0.9994, 0.0806], ["Ge", 0.2531, 0.2466, 0.0809], ["Si", 0.0084, 0.4954, 0.0808], ["Ge", 0.2503, 0.7506, 0.0804], ["Si", 0.4987, 0.0011, 0.0825], ["Ge", 0.7408, 0.2561, 0.0799], ["Si", 0.502, 0.4955, 0.0806], ["Ge", 0.7521, 0.7431, 0.0826], ["Si", 0.1361, 0.3781, 0.0385], ["Ge", 0.3967, 0.1375, 0.0395], ["Si", 0.1296, 0.8745, 0.0377], ["Ge", 0.3913, 0.631, 0.0405], ["Si", 0.6092, 0.3705, 0.0349], ["Ge", 0.8821, 0.1383, 0.0421], ["Si", 0.6187, 0.8699, 0.0454], ["Ge", 0.8861, 0.6202, 0.0408], ["Si", 0.0313, 0.2317, 0.0022], ["Ge", 0.2449, 0.0267, 0.0004], ["Si", 0.9791, 0.7695, 0.0018], ["Ge", 0.2479, 0.5316, 0.9975], ["Si", 0.5057, 0.2631, 0.9823], ["Ge", 0.7656, 0.9815, 0.0106], ["Si", 0.5309, 0.7388, 0.9998], ["Ge", 0.7292, 0.5217, 0.002], ["O", 0.0911, 0.2691, 0.7906], ["O", 0.3662, 0.4, 0.4216], ["O", 0.1211, 0.1265, 0.9888], ["O", 0.5654, 0.794, 0.8227], ["O", 0.3433, 0.3705, 0.7943], ["O", 0.4277, 0.673, 0.752], ["O", 0.8072, 0.7552, 0.6438], ["O", 0.9783, 0.7099, 0.7553], ["O", 0.5668, 0.1323, 0.9726], ["O", 0.3815, 0.8746, 0.425], ["Ga", 0.9074, 0.9894, 0.7867], ["Ga", 0.4492, 0.404, 0.8347], ["O", 0.8413, 0.9694, 0.6079], ["O", 0.2607, 0.2967, 0.7121], ["Ta", 0.9647, 0.108, 0.7036], ["O", 0.1356, 0.6788, 0.6071], ["O", 0.5451, 0.0223, 0.4532], ["O", 0.0841, 0.2447, 0.6038], ["Ga", 0.088, 0.1737, 0.4795], ["Ga", 0.9303, 0.5651, 0.5618], ["Ga", 0.8102, 0.9226, 0.6613], ["N", 0.639, 0.649, 0.9775], ["O", 0.1354, 0.0946, 0.7207], ["O", 0.7853, 0.3295, 0.6525], ["O", 0.5135, 0.2693, 0.4885], ["O", 0.3619, 0.2917, 0.976], ["O", 0.7366, 0.7668, 0.9003], ["O", 0.5305, 0.6635, 0.5958], ["Ga", 0.2027, 0.0042, 0.7638], ["O", 0.9563, 0.2616, 0.8681], ["O", 0.1326, 0.163, 0.5349], ["Ga", 0.26, 0.1476, 0.6853], ["Ga", 0.7384, 0.2758, 0.5496], ["O", 0.6078, 0.5993, 0.6631], ["O", 0.8466, 0.5138, 0.613], ["Ga", 0.702, 0.4473, 0.8235], ["O", 0.6346, 0.048, 0.7799], ["O", 0.5341, 0.3334, 0.9351], ["O", 0.8785, 0.8823, 0.4261], ["Ta", 0.9379, 0.351, 0.6287], ["O", 0.639, 0.9076, 0.6679], ["O", 0.0237, 0.4383, 0.5768], ["O", 0.3713, 0.4933, 0.5859], ["O", 0.6672, 0.8698, 0.5727], ["O", 0.7484, 0.2012, 0.4549], ["O", 0.9569, 0.5463, 0.5066], ["Ga", 0.6993, 0.0368, 0.5838], ["Ga", 0.3504, 0.3703, 0.9289], ["O", 0.8746, 0.0935, 0.8264], ["O", 0.2278, 0.8659, 0.7344], ["Ga", 0.686, 0.2031, 0.6684], ["N", 0.5336, 0.6293, 0.8995], ["N", 0.3242, 0.7388, 0.5558], ["O", 0.0337, 0.0443, 0.4528], ["O", 0.9896, 0.2455, 0.674], ["Ta", 0.6866, 0.608, 0.922], ["O", 0.3688, 0.4436, 0.8793], ["O", 0.5374, 0.5618, 0.4405], ["O", 0.1931, 0.3125, 0.913], ["O", 0.2094, 0.2479, 0.4558], ["Ga", 0.3584, 0.5755, 0.5392], ["Ga", 0.025, 0.2893, 0.5511], ["O", 0.7276, 0.1765, 0.9017], ["N", 0.8895, 0.1367, 0.7533], ["O", 0.3516, 0.1948, 0.5885], ["Ga", 0.462, 0.6498, 0.8021], ["O", 0.7201, 0.7229, 0.4595], ["N", 0.4158, 0.0739, 0.6872], ["O", 0.3181, 0.5281, 0.9463], ["O", 0.788, 0.3186, 0.7967], ["O", 0.81, 0.0855, 0.6771], ["O", 0.1248, 0.6247, 0.984], ["O", 0.786, 0.5714, 0.7946], ["N", 0.6152, 0.2056, 0.7206], ["Ta", 0.4837, 0.0938, 0.7375], ["O", 0.0572, 0.9333, 0.7766], ["Ta", 0.8186, 0.6706, 0.7536], ["Ga", 0.814, 0.8102, 0.5908], ["Ga", 0.5037, 0.2505, 0.6013], ["O", 0.7515, 0.9672, 0.9563], ["O", 0.1161, 0.7037, 0.6902], ["Ga", 0.3704, 0.7954, 0.7241], ["O", 0.8007, 0.8588, 0.7824], ["O", 0.0483, 0.4686, 0.6559], ["O", 0.1866, 0.6788, 0.8991], ["Ga", 0.7769, 0.5905, 0.6549], ["Ta", 0.201, 0.1248, 0.5891], ["N", 0.6047, 0.1264, 0.6233], ["Ga", 0.0669, 0.6472, 0.9335], ["O", 0.3409, 0.6286, 0.8358], ["Ta", 0.6267, 0.8769, 0.7786], ["O", 0.2197, 0.7075, 0.4501], ["N", 0.3316, 0.119, 0.7706], ["O", 0.5443, 0.958, 0.9039], ["O", 0.6946, 0.1196, 0.5359], ["Ta", 0.3426, 0.6274, 0.8913], ["O", 0.1951, 0.0791, 0.6422], ["O", 0.7437, 0.4033, 0.5138], ["O", 0.7302, 0.4678, 0.8779], ["O", 0.5017, 0.3723, 0.6401], ["O", 0.9728, 0.2862, 0.4999], ["Ta", 0.1209, 0.6124, 0.4816], ["Ga", 0.6403, 0.0631, 0.9316], ["Ga", 0.8685, 0.1132, 0.8804], ["O", 0.8713, 0.2626, 0.5807], ["O", 0.0634, 0.5275, 0.4378], ["Ga", 0.5754, 0.673, 0.4776], ["Ga", 0.8786, 0.4129, 0.4805], ["Ga", 0.6147, 0.146, 0.4788], ["O", 0.387, 0.803, 0.8887], ["O", 0.9565, 0.9235, 0.6965], ["Ga", 0.7302, 0.2, 0.7608], ["N", 0.8699, 0.3962, 0.4264], ["O", 0.5818, 0.3115, 0.8456], ["Ga", 0.3956, 0.9099, 0.9309], ["Ga", 0.8574, 0.8639, 0.9278], ["O", 0.0136, 0.5031, 0.9106], ["O", 0.5087, 0.5525, 0.5162], ["O", 0.4491, 0.8064, 0.968], ["O", 0.8178, 0.5821, 0.7074], ["O", 0.9729, 0.2851, 0.9602], ["Ta", 0.1563, 0.5946, 0.6538], ["Ta", 0.034, 0.3422, 0.9124], ["O", 0.8864, 0.8801, 0.0115], ["O", 0.2827, 0.0045, 0.9496], ["O", 0.6657, 0.7611, 0.7346], ["N", 0.9512, 0.7503, 0.952], ["O", 0.4471, 0.932, 0.5983], ["Ga", 0.567, 0.3999, 0.5123], ["O", 0.1745, 0.9537, 0.5744], ["O", 0.2291, 0.5231, 0.5103], ["O", 0.3216, 0.5568, 0.662], ["Ga", 0.503, 0.994, 0.6457], ["O", 0.4305, 0.7929, 0.6749], ["Ga", 0.5634, 0.7976, 0.8837], ["Ga", 0.649, 0.3277, 0.8963], ["Ga", 0.0635, 0.8211, 0.7272], ["O", 0.4825, 0.9156, 0.7473], ["Ta", 0.166, 0.7897, 0.5639], ["Ta", 0.2444, 0.2721, 0.7666], ["Ta", 0.461, 0.53, 0.6305], ["Ga", 0.5882, 0.7549, 0.683], ["O", 0.7612, 0.4735, 0.9514], ["O", 0.5903, 0.3397, 0.5657], ["O", 0.9251, 0.9748, 0.8963], ["O", 0.525, 0.7907, 0.5123], ["O", 0.9277, 0.7267, 0.567], ["O", 0.5518, 0.5139, 0.8093], ["Ga", 0.937, 0.2433, 0.8089], ["O", 0.0974, 0.7514, 0.516], ["Ta", 0.4973, 0.801, 0.5664]]}, "definitions": "The barrier for holes is the channel's valence edge less the insulator's, and that for electrons is the insulator's conduction edge less the channel's. By our own rule, the glass's valence edge passes over one filled level for every 20 anions, which in oxides usually puts it 0.2 to 0.7 eV under the highest, and with nitrogen can put it further. Its conduction edge passes over up to as many empty levels that are spread over fewer than ten atoms.", "run_times": ["r²SCAN and HSE06 on the channel's crystal in our DFT code (8 atoms): 40 s on 16 vCPUs (AMD EPYC).", "melt, quench and vibrations of the glass with PET-MAD, 6 runs (117 atoms): 1,691 to 1,988 s each on 4 vCPUs (AMD EPYC, Intel Xeon).", "r²SCAN relaxation of the glass in our DFT code, 6 runs (117 atoms): 135 to 713 s each on 16 vCPUs (AMD EPYC, Intel Xeon).", "levels of the glass in our DFT code, once with HSE06 and twice with dielectric-dependent PBE0, 6 runs (117 atoms): 462 to 620 s each on 16 vCPUs (AMD EPYC, Intel Xeon).", "melt and quench of the insulator on the channel with PET-MAD, 10 runs (239 atoms): 465 to 1,227 s each on 16 vCPUs (AMD EPYC, Intel Xeon).", "r²SCAN relaxation of the stack in our DFT code, 10 runs (239 atoms): 281 to 598 s each on 16 vCPUs (AMD EPYC, Intel Xeon)."]}